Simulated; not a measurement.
{"formula": "Pm(BH4)3", "space_group": "Fm-3c", "property": "effective masses", "method": {"name": "r²SCAN without spin–orbit coupling or phonons, as the bare bands' conductivity masses, averaged over each edge's carriers at 300 K", "program": "Our DFT code and BoltzTraP2 26.3.1", "known_error": "We have no test with 4f electrons in the core, and in our tests against HSE06 with spin–orbit coupling, r²SCAN's mean masses were 8% off for the electrons of 12 semiconductors and 13% off for the holes of nine, which were mostly too light."}, "notes": ["The distance to the next band is the least at one k-point, among the states within 0.1 eV of the edge.", "Real 4f levels, which are left out, can lie within the gap, and then take the place of a band edge.", "Spin–orbit coupling splits a degenerate valence top, and in our tests on nine cubic crystals made the holes' density-of-states mass 1.8 times lighter.", "The remaining notes are on the crystal's structure and ground state.", "Pm is calculated as trivalent, with its 4f electrons held in the core, so their moment and levels are left out. Its PAW file is pslibrary's, regenerated with an added f projector that was set by agreement with VASP.", "The gap in r²SCAN is usually too narrow, but the 4f levels that are left out, above all Pr's and Tb's, can really lie inside a wide gap, and make the real one narrower still."], "values": {"electron_mass_mₑ": 0.74, "electron_density_of_states_mass_mₑ": 3.6, "effective_density_of_conduction_states_at_300_K_per_cm3": 1.7e+20, "conduction_bottom_at": "Γ", "distance_to_the_next_conduction_band_eV": 0.0, "hole_mass_mₑ": 1.2, "hole_density_of_states_mass_mₑ": 2.8, "effective_density_of_valence_states_at_300_K_per_cm3": 1.2e+20, "valence_top_at": "Γ", "distance_to_the_next_valence_band_eV": 0.0}, "structure": {"cell": {"a": 11.318}, "sites": [["Pm", "8b", 0, 0, 0], ["B", "24c", 0.25, 0, 0], ["H", "96i", 0, 0.0902, 0.1903]], "relaxed_in": "r²SCAN", "starting_structure": "a calculated one from the Alexandria database"}, "ground_state": {"method": "r²SCAN", "program": "our DFT code", "energy_above_hull_meV_per_atom": 0, "magnetic_order_without_4f_moments": "none"}, "notes_on_the_results": {"notes": ["Three bands meet at the conduction bottom, to within 5 meV.", "Three bands meet at the valence top, to within 5 meV."]}, "run_times": {"this_property": ["Our DFT code, r²SCAN single point with band energies, 2 runs (32 atoms, 3×3×3 k-mesh): 6 s (bands at 1 k-point) and 14 s (bands at 10 k-points) on 4 vCPUs (Intel Xeon).", "Our DFT code, r²SCAN single point with band energies, 5 runs (32 atoms, 3×3×3 k-mesh): from 4 s (bands at 61 k-points) to 12 s (bands at 138 k-points) on 16 vCPUs, summing to 45 s.", "BoltzTraP2, band interpolation and Boltzmann transport (32 atoms, 9 bands, 345 irreducible k-points): 6 s on 4 vCPUs (AMD EPYC).", "Together these used 14 vCPU-minutes."]}}